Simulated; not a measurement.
{"formula": "TiPdAgAl", "space_group": "F-43m", "property": "orbital make-up of the electronic states", "method": {"name": "r²SCAN, with Löwdin's projections of the states", "program": "our DFT code", "known_error": "In our tests on 61 crystals, our DFT code and VASP agreed within 0.05 eV on a centre and 1 point on a share nine times in ten, but another choice of orbitals often changes a share by 10 to 60% of itself, and typically moves a centre by 0.1 eV, or by 0.3 for an early metal's d and 0.7 for a metal's p."}, "notes": ["Our DFT code projects the states on free atoms' orbitals, made orthogonal by Löwdin's method, and our own script averages over energy, so counts and shares are approximate.", "A shell's centre is the mean energy of the middle 80% of its filled states, over all its element's atoms, and its marks are the means around their 10% and 90% points. Its count includes its share of the bonds, so a formally empty shell has one too.", "Energies are from the Fermi level, and states are counted down to −12 eV, or −17 for Ti 3d and Al 3p. A shell may have gaps between its marks, so its centre is a mean and needn't be a level. Weight in a distant band can pull a mark far out, and the centre too.", "Densities of states are of both spins, and are converged to about 5%, except beside narrow peaks and in dips. Those at the Fermi level are averaged over about 0.1 eV, so beside a steep edge they take in its tail.", "The rest of the states lies in shells that aren't named, such as most elements' outer s, or in no orbital, as between the atoms. Most metals' empty p shells aren't projected on, so their neighbours' counts and shares take in part of that weight."], "structure": {"cell": {"a": 6.301}, "sites": [["Ti", "4a", 0, 0, 0], ["Pd", "4c", 0.25, 0.25, 0.25], ["Ag", "4d", 0.75, 0.75, 0.75], ["Al", "4b", 0.5, 0.5, 0.5]], "relaxed_in": "r²SCAN", "starting_structure": "a calculated one from the Alexandria database"}, "values": {"filled_shells": {"Ti 3d": {"electrons_per_atom": 2.9, "centre_eV": -1.89, "lower_mark_eV": -5.6, "upper_mark_eV": -0.2}, "Pd 4d": {"electrons_per_atom": 9.3, "centre_eV": -3.74, "lower_mark_eV": -5.2, "upper_mark_eV": -2.3}, "Ag 4d": {"electrons_per_atom": 9.7, "centre_eV": -5.8, "lower_mark_eV": -6.5, "upper_mark_eV": -4.1}, "Al 3p": {"electrons_per_atom": 2.7, "centre_eV": -3.18, "lower_mark_eV": -6.3, "upper_mark_eV": -0.6}}, "states_at_the_fermi_level_per_eV_per_atom": 0.48, "mean_states_per_eV_per_atom_in_ranges_from_the_fermi_level": {"−1.5 to 0 eV": 0.6, "−0.3 to 0 eV": 0.69, "0 to 0.3 eV": 0.33, "0 to 1.5 eV": 0.92}, "shares_at_the_fermi_level_percent": {"Ti 3d": 63, "Al 3p": 14, "Pd 4d": 10, "Ag 4d": 5, "the rest": 8}, "states_at_the_fermi_level_per_eV_per_atom_of_its_element": {"Ti 3d": 1.22, "Pd 4d": 0.19, "Ag 4d": 0.098, "Al 3p": 0.26}}, "ground_state": {"method": "r²SCAN", "program": "our DFT code", "energy_above_hull_meV_per_atom": 85, "magnetic_order": "none"}, "notes_on_the_results": {"notes": ["Within 1.5 eV of the Fermi level the density of states, per eV and atom and averaged over about 0.1 eV, is highest (2.01) at +1.00 eV. It stays above half of that from +0.78 to +1.38 eV. Within 1.5 eV of the Fermi level it is lowest (0.28) at +0.30 eV."]}, "run_times": {"this_property": ["Our DFT code, r²SCAN single point with density of states (4 atoms, 10×10×10 k-mesh, 18×18×18 k-mesh for the density of states): 17 s on 4 vCPUs (Intel Xeon)."]}}